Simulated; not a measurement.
{"formula": "BaAl2Se2S2", "space_group": "Cccm", "property": "electronic permittivity and Born charges", "method": {"name": "HSE06 perturbation theory, with the ions held, on the structure from r²SCAN+rVV10", "program": "dft", "known_error": "In our tests of HSE06 on 19 crystals without moments, the electronic permittivity was typically 2% from the measured one, and at worst 35% too low."}, "notes": ["The indices and the reflectance, at normal incidence, hold well below the gap and above the vibrations, and the polarisability is by Clausius and Mossotti's relation. A single permittivity is a mean over directions, and the single index and the reflectance follow from the mean electronic permittivity. The principal indices are listed lowest first, and the birefringence is their spread.", "Tensors have x along a and y in the plane of a and b, and a Born tensor is that of the atom at its site's listed position, with a row for each direction of the field.", "The structure's stability wasn't tested in HSE06.", "The remaining notes are on the crystal's structure and ground state.", "The gap in r²SCAN+rVV10 is typically 20 to 30% too narrow, by our tests."], "values": {"electronic_permittivity": 4.39, "refractive_index": 2.1, "principal_refractive_indices": [2.022, 2.101, 2.162], "birefringence": 0.14, "reflectance_below_the_gap": 0.125, "electronic_polarisability_Å3_per_formula_unit": 24.0, "electronic_permittivity_tensor": [[4.67, 0, 0], [0, 4.09, 0], [0, 0, 4.41]], "born_charges_e": [{"site": "Ba", "mean": 2.66, "tensor": [[1.96, 0, 0], [0, 3.15, 0], [0, 0, 2.89]]}, {"site": "Al", "mean": 2.34, "tensor": [[3.26, 0.27, 0], [0.03, 1.71, 0], [0, 0, 2.04]]}, {"site": "Se", "mean": -1.74, "tensor": [[-1.95, -0.3, 0], [-0.32, -1.33, 0], [0, 0, -1.93]]}, {"site": "S", "mean": -1.93, "tensor": [[-2.29, -0.25, 0], [-0.22, -1.95, 0], [0, 0, -1.55]]}]}, "structure": {"cell": {"a": 6.068, "b": 11.181, "c": 11.15}, "sites": [["Ba", "4a", 0, 0, 0.25], ["Al", "8l", 0.0075, 0.2589, 0], ["Se", "8k", 0.25, 0.25, 0.3374], ["S", "8l", 0.235, 0.0963, 0]], "relaxed_in": "r²SCAN+rVV10", "starting_structure": "a calculated one, made by putting other elements into a structure from the Materials Project or the Crystallography Open Database and relaxing it with the learned potential PET-OMat"}, "ground_state": {"method": "r²SCAN+rVV10", "program": "dft", "energy_above_hull_meV_per_atom": 7, "magnetic_order": "none"}, "run_times": {"this_property": ["HSE06 single point (14 atoms, 12 k-points): 13 s on 16 vCPUs (AMD EPYC).", "HSE06 DFPT permittivity and Born charges with their ground state (14 atoms, 12 k-points, further k-points of its own for the field's response): 50 s on 16 vCPUs (AMD EPYC).", "Together these used 17 vCPU-minutes."]}}